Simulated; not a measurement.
{"formula": "NaZr2(PO4)3", "space_group": "R-3c", "property": "relaxed structure and formation energy", "method": {"name": "r²SCAN", "program": "dft", "known_error": "On oxides and halides in our tests, it missed measured formation enthalpies by 0.07 eV per atom and volumes by 1% on average. Its competing phases and elements may have used any of our builds. Put on one zero, their energies agreed within 0.13 meV per atom in nine of ten, but about one magnetic run in fifty ended in another state."}, "notes": ["A learned potential took the relaxation's first steps, and DFT finished it. No distortion of lower symmetry was looked for, except any that an order of spins or orbitals brings, so the crystal may be unstable against one.", "The hull is built from a list of measured and predicted phases of these elements, in the same method. Most of those were relaxed by a learned potential and then loosely by DFT, which in a few left the potential's cell as it was.", "In our tests the cohesive energies of 22 transition metals missed by 0.4 eV per atom on average, and a compound carries its elements' errors in proportion.", "A label such as O1 counts that element's sites, in the structure's order.", "Through its 6 O, Na shares faces with 2 Zr, and corners with 6 P. Through its 6 O, Zr shares a face with 1 Na, and corners with 6 P. Through its 4 O, P shares corners with 2 Na and 4 Zr.", "The formation energy is relative to bcc Na, ω-Zr (lower in r²SCAN than its usual form), black P (measured enthalpies usually start from red P or else from white P, which lies higher) and O₂ molecules.", "Our list of phases has no other structure of this formula, so none was compared.", "The gap in r²SCAN is typically 20 to 30% too narrow, by our tests."], "values": {"formation_energy_eV_per_atom": -2.946, "energy_above_hull_meV_per_atom": 0, "cohesive_energy_eV_per_atom": 6.1, "band_gap_eV": 4.98, "gap_is_direct": true, "least_direct_gap_eV": 4.98, "density_g_per_cm3": 3.17, "volume_Å3_per_atom": 14.26, "magnetic_order": "none", "dimensions_of_bonding": 3, "is_polar": false, "nearest_neighbours_Å": {"P–O": 1.53, "Zr–O": 2.05, "Na–O": 2.53}, "neighbours": {"Na": "6 O at 2.53 Å", "Zr": "6 O (3 at 2.05 and 3 at 2.10 Å) [ZrO₆ octahedron, angles 84 to 94°]", "P": "4 O at 1.53 Å", "O1": "1 P at 1.53 Å and 1 Zr at 2.05 Å (P–O–Zr 158°)", "O2": "1 P at 1.53 Å, 1 Zr at 2.10 Å (P–O–Zr 142°) and 1 Na at 2.53 Å"}, "shortest_distances_of_other_pairs_Å": {"Na–Zr": 3.28}, "lowest_mixture_of_other_formulas": [{"formula": "Zr2O(PO4)2", "space_group": "Cmce", "share_of_atoms": 0.542, "formation_energy_eV_per_atom": -3.089, "structure_is_from": "the Materials Project"}, {"formula": "ZrP2O7", "space_group": "P2_1/c", "share_of_atoms": 0.278, "formation_energy_eV_per_atom": -2.859, "structure_is_by_analogy": true}, {"formula": "Na4P2O7", "space_group": "P2_12_12_1", "share_of_atoms": 0.181, "formation_energy_eV_per_atom": -2.422, "structure_is_from": "the Materials Project"}], "energy_above_that_mixture_meV_per_atom": -41}, "measured": ["Measured at an unlisted temperature: a = 8.804 Å and c = 22.759 Å (Acta Chemica Scandinavica 22, 1822, 1968; COD 1531508). The relaxed volume is 0.8% larger. In the measured cell, the relaxed fractional coordinates put every atom within 0.04 Å of its measured place.", "Measured: density 3.2 g/cm³ (ceramic, X-ray density, XRD Rietveld refinement).", "Measured: density 3.21 g/cm³ (single crystal, directly measured density).", "Measured: volume 14.15 Å³/atom (diffraction)."], "structure": {"cell": {"a": 8.857, "c": 22.667}, "sites": [["Na", "6b", 0, 0, 0], ["Zr", "12c", 0, 0, 0.1447], ["P", "18e", 0.2917, 0, 0.25], ["O", "36f", 0.0117, 0.1985, 0.1947], ["O", "36f", 0.0231, 0.1934, 0.9145]], "relaxed_in": "r²SCAN", "before_relaxation": {"source": "a measured one from the Crystallography Open Database", "space_group": "R-3c", "cell": {"a": 8.804, "c": 22.759}, "sites": [["Na", "6b", 0, 0, 0], ["Zr", "12c", 0, 0, 0.1456], ["P", "18e", 0.2909, 0, 0.25], ["O", "36f", 0.0144, 0.2004, 0.1949], ["O", "36f", 0.023, 0.1913, 0.9134]]}}, "notes_on_the_results": {"notes": ["The relaxed crystal is itself among the listed phases, one from the Materials Project, and the Materials Project or the COD lists a sample in its space group.", "No moments survive from a start with parallel spins.", "The band gap is direct, at Γ."]}, "run_times": {"relaxation_and_ground_state": ["The learned potential PET-MAD, first guess at the structure, which DFT may not use (36 atoms): 13 s on 4 vCPUs (Intel Xeon).", "r²SCAN single point (36 atoms, 25 k-points, spin-polarised): 23 s on 4 vCPUs (AMD EPYC).", "r²SCAN single point (36 atoms, 108 k-points): 9 s on 16 vCPUs (AMD EPYC).", "r²SCAN relaxation (36 atoms, 25 k-points, 4 steps): 8 s on 16 vCPUs (AMD EPYC).", "r²SCAN single point with band energies (36 atoms, 25 k-points, bands at 35 k-points): 15 s on 16 vCPUs (AMD EPYC).", "r²SCAN single point with band energies (36 atoms, 25 k-points, bands at 3 k-points): 15 s on 4 vCPUs (AMD EPYC).", "Together these used 12 vCPU-minutes."]}}